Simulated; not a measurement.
{"formula": "RbBi3S5", "space_group": "Pnma", "property": "electric field gradients and quadrupole couplings", "method": {"name": "r²SCAN+rVV10", "program": "dft", "known_error": "In our tests on 74 crystals, 83 quadrupole couplings of various elements lay typically 10% from the measured ones, and within 25% four times in five, though small ones can be far off."}, "notes": ["The gradients are for atoms at rest. Vzz is the tensor's principal value of largest size. A coupling is the size of eQVzz/h, for the isotope's tabulated quadrupole moment Q (Stone, IAEA, INDC(NDS)-0833, 2021, and for Bi arXiv:2503.19488). A site's number counts its element's sites in the structure's order. The gradients are calculated with harder PAW data than usual, which can change the gradients at elements other than Bi by about a tenth.", "Spin–orbit coupling is left out, which can move the gradients at and beside Bi. In our tests it moved some heavy elements' by next to nothing, and Bi's in Bi₂Se₃ by over half.", "The remaining notes are on the crystal's structure and ground state.", "Without spin–orbit coupling, the gap in r²SCAN+rVV10 of a compound of Pb, Bi or Po can be far wider than the real one, as it is in PbTe and Bi₂Te₃.", "With spin–orbit coupling a gap in r²SCAN+rVV10 is usually too narrow, so it needn't be nearer the real one than the gap without."], "caution": "Some of these results are doubtful; see the notes after them.", "values": {"sites": {"Rb": {"Vzz_1e21_V_per_m2": -5.51, "asymmetry": 0.43, "isotope": "87Rb", "quadrupole_coupling_size_MHz": 17.8, "highest_NQR_line_MHz": 9.15}, "Bi1": {"Vzz_1e21_V_per_m2": -12.5, "asymmetry": 0.4, "Vzz_axis": "at 20° to its shortest bond (to S)", "isotope": "209Bi", "quadrupole_coupling_size_MHz": 128, "highest_NQR_line_MHz": 21.0}, "Bi2": {"Vzz_1e21_V_per_m2": -2.85, "asymmetry": 0.94, "Vzz_axis": "along b", "isotope": "209Bi", "quadrupole_coupling_size_MHz": 29.1, "highest_NQR_line_MHz": 4.49}, "Bi3": {"Vzz_1e21_V_per_m2": -18.7, "asymmetry": 0.1, "Vzz_axis": "towards a neighbouring S", "isotope": "209Bi", "quadrupole_coupling_size_MHz": 191, "highest_NQR_line_MHz": 31.8}, "S1": {"Vzz_1e21_V_per_m2": 1.79, "asymmetry": 0.74, "isotope": "33S", "quadrupole_coupling_size_MHz": 3.01, "highest_NQR_line_MHz": 1.63}, "S2": {"Vzz_1e21_V_per_m2": 6.12, "asymmetry": 0.08, "isotope": "33S", "quadrupole_coupling_size_MHz": 10.3, "highest_NQR_line_MHz": 5.14}, "S3": {"Vzz_1e21_V_per_m2": -9.97, "asymmetry": 0.13, "isotope": "33S", "quadrupole_coupling_size_MHz": 16.7, "highest_NQR_line_MHz": 8.39}, "S4": {"Vzz_1e21_V_per_m2": -6.1, "asymmetry": 0.61, "isotope": "33S", "quadrupole_coupling_size_MHz": 10.2, "highest_NQR_line_MHz": 5.43}, "S5": {"Vzz_1e21_V_per_m2": 3.23, "asymmetry": 0.53, "isotope": "33S", "quadrupole_coupling_size_MHz": 5.43, "highest_NQR_line_MHz": 2.84}}}, "structure": {"cell": {"a": 11.758, "b": 4.063, "c": 21.107}, "sites": [["Rb", "4c", 0.0036, 0.25, 0.1083], ["Bi", "4c", 0.1317, 0.25, 0.6434], ["Bi", "4c", 0.1492, 0.25, 0.307], ["Bi", "4c", 0.324, 0.25, 0.9739], ["S", "4c", 0.0148, 0.25, 0.4191], ["S", "4c", 0.2151, 0.25, 0.8663], ["S", "4c", 0.2418, 0.25, 0.1875], ["S", "4c", 0.2996, 0.25, 0.5257], ["S", "4c", 0.4902, 0.25, 0.759]], "relaxed_in": "r²SCAN+rVV10", "starting_structure": "a calculated one from the Materials Cloud three-dimensional crystals database, as copied in the data set Massive Atomic Diversity"}, "ground_state": {"method": "r²SCAN+rVV10", "program": "dft", "energy_above_hull_meV_per_atom": 0, "magnetic_order": "none"}, "notes_on_the_results": {"notes": ["By Löwdin's projections, Bi1's p orbital along the axis of Vzz holds 0.76 electrons, and the two across it 0.72 each on average; Bi2's p orbital along the axis of Vzz holds 0.72 electrons, and the two across it 0.71 each on average; Bi3's p orbital along the axis of Vzz holds 0.76 electrons, and the two across it 0.72 each on average. These counts move charge from anions to cations, so they compare only between sites with like neighbours, and to about 0.03 electron. In our tests an imbalance of under 0.2 electron followed the gradient poorly.", "Where the asymmetry is near 1, Vzz's sign and axis say little.", "The remaining notes are on the crystal's structure and ground state.", "The ground state's band edges weren't searched for again with spin–orbit coupling, so its gap with that may be too wide."]}, "run_times": {"this_property": ["r²SCAN+rVV10 single point with electric field gradients (36 atoms, 40 k-points, 800 eV cutoff): 1.7 min on 16 vCPUs (AMD EPYC).", "r²SCAN+rVV10 single point (36 atoms, 40 k-points): 49 s on 16 vCPUs (AMD EPYC).", "Together these used 41 vCPU-minutes."]}}